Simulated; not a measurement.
{"formula": "SrPtAl", "space_group": "P4/nmm", "property": "optical response and colour of a metal", "method": {"name": "r²SCAN", "program": "dft", "known_error": "In our tests on 21 metals, its reflectance near 633 nm missed the measured one by 4 percentage points in the median, but by 19 to 28 in copper, TiN and AuAl₂, and in an earlier test by 38 in VN."}, "notes": ["The spectrum is that of independent particles, without local fields or spin–orbit coupling. The free electrons' damping isn't calculated, but taken as 0.1 eV. The transitions between bands are smeared by 0.1 eV, and their lifetimes, which would smooth peaks and dips, are left out.", "A reflectance is a flat surface's at normal incidence, and the colour is that of its mirror reflection in daylight. They and ε are means over polarisations. The film is free-standing and has that mean ε, and the sunlight is AM1.5G. The sphere is far smaller than the wavelength, and a value for a range is a mean over photon energy. The dip is the lowest clear local minimum from 390 to 750 nm, and its place is only rough.", "The lowest plasmon is taken as the first energy at which ε₁ rises through zero with an ε₂ under 2, or under 5 if that zero is sharp. The strongest peak of energy loss can lie far higher. Over 8 eV ε₁ often grazes zero, so the plasmon can be many eV wide, and another zero could have counted. Its energy hasn't been tested against measurement."], "values": {"unscreened_plasma_energy_of_free_electrons_eV": 5.04, "least_unscreened_plasma_energy_over_polarisations_eV": 2.43, "polarisation_of_plasmon_and_onset": "across c", "lowest_plasmon_eV": 12.06, "interband_onset_eV": null, "reflectance_percent": {"450 nm": 58, "550 nm": 65, "633 nm": 66, "650 nm": 66}, "permittivity_at_633_nm": {"ε1": -1.1, "ε2": 15}, "dip_in_reflectance": {"wavelength_nm": 390, "reflectance_percent": 30}, "interband_ε2": {"0.5 eV": 42, "0.75 eV": 20, "1 eV": 17, "1.25 eV": 20, "1.5 eV": 14, "2 eV": 15, "3 eV": 4.3, "5 eV": 4.7}, "plasmonic_quality_−ε1/ε2_at_633_nm": 0.07, "colour_CIELAB": {"L*": 84, "a*": -2, "b*": 7, "C*": 7}, "sunlight_absorbed_by_an_opaque_piece_percent": 36, "daylight_through_a_10_nm_film_percent": 30, "width_of_hyperbolic_range_eV": 0.31, "absorption_of_a_small_sphere_in_water_um2_per_um3": {"400 to 700 nm": 33, "700 to 1350 nm": 4.4}, "mean_interband_ε2_from_800_to_2500_nm": 20}, "structure": {"origin_choice": 2, "cell": {"a": 4.314, "c": 7.567}, "sites": [["Sr", "2c", 0.25, 0.25, 0.3421], ["Pt", "2c", 0.25, 0.25, 0.8213], ["Al", "2a", 0.75, 0.25, 0]], "relaxed_in": "r²SCAN", "starting_structure": "a calculated one from the Alexandria database"}, "ground_state": {"method": "r²SCAN", "program": "dft", "energy_above_hull_meV_per_atom": 0, "magnetic_order": "none"}, "notes_on_the_results": {"notes": ["The free electrons' plasma energy is 5.04 eV (5.9 across c and 2.4 along c). The plasmon is given for light polarised across c, where the crystal conducts best. That polarisation's ε₁ first rises through zero at 3.11 eV, but with an ε₂ of 4.1 that is too damped to count as a plasmon. With such a loss a zero counts only if its width is under a fifth of its energy, and this one's width is 0.85 eV. The lowest zero that is sharp, or has little loss, is the plasmon at 12.06 eV. By axis, the lowest plasmons are: none under 8 eV (a zero at 3.11 eV is too damped) across c and 7.90 eV (a zero at 0.67 eV is too damped) along c.", "Up to 8 eV, the mean ε₂ of the transitions between bands has a local peak of 8.7 at 3.5 eV. For light polarised across c, the ε₂ of the transitions between bands is already over 1 at 0.3 eV, the lowest energy that is looked at, so no onset is given. A clear window, in which it stays under 1 just above the plasmon, is looked for only where the plasmon lies under 5 eV.", "At 633 nm, by axis, ε is −11 + 8.5i across c and 18 + 27i along c. Depending on the polarisation, it reflects 72% across c and 54% along c, a contrast of 18 points.", "Between 0.5 and 5 eV, a small sphere of it in water absorbs with its most prominent peak at 2.88 eV, where its cross-section for each volume is 65 μm² per μm³ and ε is −2.3 + 3.7i for the polarisation that absorbs most. By 5 eV that cross-section has risen further, to 87. The sphere's plasmon needs ε₁ near −3.5 and a small ε₂.", "From 1.30 eV to 1.61 eV the crystal is hyperbolic: ε₁ is negative for one polarisation and positive for another, and in both larger in size than ε₂. The loss matters least at 1.48 eV, where ε is −20 + 15i across c and 17 + 13i along c. Its lower end is set by the negative ε₁, and just beyond it ε is −24 + 24i across c. Its upper end is set by the positive ε₁, and just beyond it ε is 16 + 16i along c."]}, "run_times": {"this_property": ["r²SCAN single point with independent-particle optics (6 atoms, 392 k-points, 60 empty bands): 8.9 min on 4 vCPUs (AMD EPYC)."]}}